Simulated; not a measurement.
{"series": "Dopants on 3.12% of the Sb sites of GaSb (5.5×10²⁰ cm⁻³)", "what_changes": "the dopant", "about": "These values are gathered from the members' own records, and the series may have further members that aren't given here. A pair of members is compared in the methods that have both. The methods disagree on it if two put it in opposite orders, each by more than any stated margin, and it's otherwise too close to tell if one is within that margin. Signs are counted likewise. A percentage is null where the mean size is within the margin. Agreement between methods doesn't show that they're right.", "quantities": [{"quantity": "free electrons for each dopant, with holes negative", "methods_and_checks": ["Plane-wave PAW calculations in VASP 6.6.1 (our patched build) of ordered supercells with the undoped lattice, on r²SCAN's structures (with rVV10 in a layered host), with no spin–orbit coupling. Our own script unfolds their bands onto the host's."], "agreement": {"margin": 0.15, "all methods": {"on_each_pair's_order": {"agree": 33, "disagree": 0, "too_close_to_tell": 12}}, "TASK against r²SCAN": {"on_each_pair's_order": {"agree": 33, "disagree": 0, "too_close_to_tell": 12}, "mean_difference": 0.0, "mean_absolute_difference_as_percent_of_the_mean_size": 0.0}, "LAK against r²SCAN": {"on_each_pair's_order": {"agree": 33, "disagree": 0, "too_close_to_tell": 12}, "mean_difference": 0.0, "mean_absolute_difference_as_percent_of_the_mean_size": 0.0}}}, {"quantity": "the gap between the cell's own filled and empty bands, at the undoped lattice, in eV"}, {"quantity": "the change in the gap between the host's band edges, at the undoped lattice, in eV", "methods_and_checks": ["Plane-wave PAW calculations in VASP 6.6.1 (our patched build) of ordered supercells with the undoped lattice, on r²SCAN's structures (with rVV10 in a layered host), with no spin–orbit coupling. Our own script unfolds their bands onto the host's. None of these functionals has the carriers' dynamical screening, which narrows a real doped crystal's gap, and only the hybrid has part of their exchange. The gap's narrowing by carriers missed our check: for Si in β-Ga₂O₃ and Zn in GaAs, HSE06 gave only about 12% of that inferred from measurements, and the meta-GGAs about 5%. For 11 isovalent dopants in tetrahedral hosts and In₂O₃, HSE06's change of gap, with the lattice free, always had the measured sign, and a median error of 0.02 eV, or 18% (15 to 34% in the meta-GGAs). It missed our check on the differences between one host's dopants. The array's shape matters. For 147 dopants in two shapes of cell, scaled to one concentration, r²SCAN's change of gap differed by a median of 0.012 eV (28% of it), and for one in ten by over 0.04 eV, or more than its own size. The edges are the host's own, at Γ and at Γ, and each is the mean of any states that the dopant splits, at one k-point of the cell. Its own states, a split-off one or another valley may lie further into the gap."], "agreement": {"margin": 0.01, "all methods": {"on_each_pair's_order": {"agree": 25, "disagree": 0, "too_close_to_tell": 3}}, "LAK against r²SCAN": {"on_each_pair's_order": {"agree": 25, "disagree": 0, "too_close_to_tell": 3}, "mean_difference": -0.00662, "mean_absolute_difference_as_percent_of_the_mean_size": 19.0}, "TASK against r²SCAN": {"on_each_pair's_order": {"agree": 18, "disagree": 0, "too_close_to_tell": 3}, "mean_difference": 0.00229, "mean_absolute_difference_as_percent_of_the_mean_size": 16.2}}}, {"quantity": "the change in the gap once the lattice is free, in eV", "methods_and_checks": ["Plane-wave PAW calculations in VASP 6.6.1 (our patched build) of ordered supercells with the undoped lattice, on r²SCAN's structures (with rVV10 in a layered host), with no spin–orbit coupling. Our own script unfolds their bands onto the host's. None of these functionals has the carriers' dynamical screening, which narrows a real doped crystal's gap, and only the hybrid has part of their exchange. The gap's narrowing by carriers missed our check: for Si in β-Ga₂O₃ and Zn in GaAs, HSE06 gave only about 12% of that inferred from measurements, and the meta-GGAs about 5%. For 11 isovalent dopants in tetrahedral hosts and In₂O₃, HSE06's change of gap, with the lattice free, always had the measured sign, and a median error of 0.02 eV, or 18% (15 to 34% in the meta-GGAs). It missed our check on the differences between one host's dopants. The array's shape matters. For 147 dopants in two shapes of cell, scaled to one concentration, r²SCAN's change of gap differed by a median of 0.012 eV (28% of it), and for one in ten by over 0.04 eV, or more than its own size. The edges are the host's own, at Γ and at Γ, and each is the mean of any states that the dopant splits, at one k-point of the cell. Its own states, a split-off one or another valley may lie further into the gap. To that is added the undoped host's change of gap, in r²SCAN, under the strain that would free the doped cell."], "agreement": {"margin": 0.01, "all methods": {"on_each_pair's_order": {"agree": 22, "disagree": 0, "too_close_to_tell": 6}}, "LAK against r²SCAN": {"on_each_pair's_order": {"agree": 22, "disagree": 0, "too_close_to_tell": 6}, "mean_difference": -0.007, "mean_absolute_difference_as_percent_of_the_mean_size": 15.8}, "TASK against r²SCAN": {"on_each_pair's_order": {"agree": 19, "disagree": 0, "too_close_to_tell": 2}, "mean_difference": 0.002, "mean_absolute_difference_as_percent_of_the_mean_size": 11.2}}}, {"quantity": "the Fermi level's depth into the valence band, in eV", "methods_and_checks": ["Plane-wave PAW calculations in VASP 6.6.1 (our patched build) of ordered supercells with the undoped lattice, on r²SCAN's structures (with rVV10 in a layered host), with no spin–orbit coupling. Our own script unfolds their bands onto the host's. The rise of the absorption edge, or of the Fermi level over the valence edge, missed our check: for 10 donors in oxides and GaN, HSE06's was always above the measured one, by a median of 0.24 eV, or 82%, and the meta-GGAs' by 0.23 to 0.29 eV. It had the right order in 39 of the 41 pairs of one lab's samples that differ by over 0.05 eV. Between two shapes of cell, for 120 donors and acceptors in r²SCAN, the dopant's effect on the Fermi level differed by a median of 0.006 eV (2% of its depth), and for one in ten by over 0.04 eV (9%). Its effect on the mass differed by under 4% of the mass for nine in ten."], "agreement": {"margin": 0.03, "all methods": {"on_each_pair's_order": {"agree": 0, "disagree": 0, "too_close_to_tell": 6}}, "TASK against r²SCAN": {"on_each_pair's_order": {"agree": 0, "disagree": 0, "too_close_to_tell": 6}, "mean_difference": 0.0178, "mean_absolute_difference_as_percent_of_the_mean_size": 7.3}, "LAK against r²SCAN": {"on_each_pair's_order": {"agree": 0, "disagree": 0, "too_close_to_tell": 6}, "mean_difference": 0.00075, "mean_absolute_difference_as_percent_of_the_mean_size": 0.3}}}, {"quantity": "the holes' optical mass, in free electron masses", "methods_and_checks": ["Plane-wave PAW calculations in VASP 6.6.1 (our patched build) of ordered supercells with the undoped lattice, on r²SCAN's structures (with rVV10 in a layered host), with no spin–orbit coupling. Our own script unfolds their bands onto the host's. The masses missed our check against measured plasma energies: for 10 pairs of host and dopant, HSE06's median error was 32%, and the meta-GGAs' 19 to 34%. In HSE06, Mo in In₂O₃ got no mass, and counts as a miss. P in Ge was within 1%, Sn in In₂O₃ about 10% too light, C in GaAs 45% too heavy, and Nb in SrTiO₃ 65% too light. Two labs' masses for Al in ZnO themselves differ by a factor of 1.8. Between two shapes of cell, for 120 donors and acceptors in r²SCAN, the dopant's effect on the Fermi level differed by a median of 0.006 eV (2% of its depth), and for one in ten by over 0.04 eV (9%). Its effect on the mass differed by under 4% of the mass for nine in ten."], "agreement": {"margin": 0.02, "all methods": {"on_each_pair's_order": {"agree": 0, "disagree": 0, "too_close_to_tell": 6}}, "TASK against r²SCAN": {"on_each_pair's_order": {"agree": 0, "disagree": 0, "too_close_to_tell": 6}, "mean_difference": -0.0128, "mean_absolute_difference_as_percent_of_the_mean_size": 4.0}, "LAK against r²SCAN": {"on_each_pair's_order": {"agree": 0, "disagree": 0, "too_close_to_tell": 6}, "mean_difference": 0.005, "mean_absolute_difference_as_percent_of_the_mean_size": 1.6}}}, {"quantity": "the holes' optical mass over that of the undoped host's rigid bands with as many, less one, in %", "methods_and_checks": ["Plane-wave PAW calculations in VASP 6.6.1 (our patched build) of ordered supercells with the undoped lattice, on r²SCAN's structures (with rVV10 in a layered host), with no spin–orbit coupling. Our own script unfolds their bands onto the host's. Between two shapes of cell, for 120 donors and acceptors in r²SCAN, the dopant's effect on the Fermi level differed by a median of 0.006 eV (2% of its depth), and for one in ten by over 0.04 eV (9%). Its effect on the mass differed by under 4% of the mass for nine in ten."], "agreement": {"margin": 8.0, "all methods": {"on_each_pair's_order": {"agree": 0, "disagree": 0, "too_close_to_tell": 6}}, "TASK against r²SCAN": {"on_each_pair's_order": {"agree": 0, "disagree": 0, "too_close_to_tell": 6}, "mean_difference": 0.25, "mean_absolute_difference_as_percent_of_the_mean_size": null}, "LAK against r²SCAN": {"on_each_pair's_order": {"agree": 0, "disagree": 0, "too_close_to_tell": 6}, "mean_difference": 0.0, "mean_absolute_difference_as_percent_of_the_mean_size": null}}}, {"quantity": "the rise of the vertical absorption edge with holes, at the undoped lattice, in eV", "methods_and_checks": ["Plane-wave PAW calculations in VASP 6.6.1 (our patched build) of ordered supercells with the undoped lattice, on r²SCAN's structures (with rVV10 in a layered host), with no spin–orbit coupling. Our own script unfolds their bands onto the host's. None of these functionals has the carriers' dynamical screening, which narrows a real doped crystal's gap, and only the hybrid has part of their exchange. The rise of the absorption edge, or of the Fermi level over the valence edge, missed our check: for 10 donors in oxides and GaN, HSE06's was always above the measured one, by a median of 0.24 eV, or 82%, and the meta-GGAs' by 0.23 to 0.29 eV. It had the right order in 39 of the 41 pairs of one lab's samples that differ by over 0.05 eV."], "agreement": {"margin": 0.03, "all methods": {"on_each_pair's_order": {"agree": 1, "disagree": 0, "too_close_to_tell": 2}}, "TASK against r²SCAN": {"on_each_pair's_order": {"agree": 1, "disagree": 0, "too_close_to_tell": 2}, "mean_difference": 0.017, "mean_absolute_difference_as_percent_of_the_mean_size": 3.9}, "LAK against r²SCAN": {"on_each_pair's_order": {"agree": 1, "disagree": 0, "too_close_to_tell": 2}, "mean_difference": -0.016, "mean_absolute_difference_as_percent_of_the_mean_size": 3.7}}}, {"quantity": "the lattice's mean linear strain over the dopants' density, in Å³", "methods_and_checks": [{"for": ["C", "N", "O", "Si", "P", "Ge", "Sn", "Bi"], "about": "r²SCAN in VASP 6.6.1 (our patched build): the stress of an ordered supercell, relaxed at the undoped lattice, over the host's stiffness. Against measured lattices, for 17 dopants in Si, Ge, diamond, GaAs, GaSb and two oxides, the median error in the strain over the dopants' density was 0.25 Å³, or 9%, with every sign right, which passed our check. In those oxides, Nb's in SrTiO₃ was 1% too large, and Sn's in In₂O₃ 37% too small. It has no layered host."}, {"for": ["S", "Se", "Te"], "about": "r²SCAN in VASP 6.6.1 (our patched build): the stress of an ordered supercell, relaxed at the undoped lattice, over the host's stiffness. Against measured lattices, for 17 dopants in Si, Ge, diamond, GaAs, GaSb and two oxides, the median error in the strain over the dopants' density was 0.25 Å³, or 9%, with every sign right, which passed our check. In those oxides, Nb's in SrTiO₃ was 1% too large, and Sn's in In₂O₃ 37% too small. It has no layered host. "}]}, {"quantity": "the scattering potential for holes, in eV Å³", "methods_and_checks": ["Plane-wave PAW calculations in VASP 6.6.1 (our patched build) of ordered supercells with the undoped lattice, on r²SCAN's structures (with rVV10 in a layered host), with no spin–orbit coupling. Our own script unfolds their bands onto the host's. The array folds host states near the valence edge onto each other, and the dopant's self-consistent potential mixes them. The scattering potential is the root-mean-square matrix element between those that first become nearly level, about 0.30 eV from the edge and 0.52 Å⁻¹ apart, times the cell's volume. Where a second band is nearly level at the same wavevector, the mean includes the element with it too, which may be zero by symmetry. In the Born approximation the rate of scattering between them goes as its square. It isn't a mobility, and says nothing of scattering between other states. It's left out where the dopant mixes them strongly with further levels. It hasn't been checked against measurements."], "agreement": {"margin": 10.0, "all methods": {"on_each_pair's_order": {"agree": 5, "disagree": 0, "too_close_to_tell": 1}}, "TASK against r²SCAN": {"on_each_pair's_order": {"agree": 5, "disagree": 0, "too_close_to_tell": 1}, "mean_difference": 4.25, "mean_absolute_difference_as_percent_of_the_mean_size": 7.7}, "LAK against r²SCAN": {"on_each_pair's_order": {"agree": 5, "disagree": 0, "too_close_to_tell": 1}, "mean_difference": 2.25, "mean_absolute_difference_as_percent_of_the_mean_size": 4.1}}}, {"quantity": "the scattering potential for electrons, in eV Å³", "methods_and_checks": ["Plane-wave PAW calculations in VASP 6.6.1 (our patched build) of ordered supercells with the undoped lattice, on r²SCAN's structures (with rVV10 in a layered host), with no spin–orbit coupling. Our own script unfolds their bands onto the host's. The array folds host states near the conduction edge onto each other, and the dopant's self-consistent potential mixes them. The scattering potential is the root-mean-square matrix element between those that first become nearly level, about 0.14 eV from the edge and 0.89 Å⁻¹ apart, times the cell's volume. Where a second band is nearly level at the same wavevector, the mean includes the element with it too, which may be zero by symmetry. In the Born approximation the rate of scattering between them goes as its square. It isn't a mobility, and says nothing of scattering between other states. It's left out where the dopant mixes them strongly with further levels. It hasn't been checked against measurements."], "agreement": {"margin": 10.0, "all methods": {"on_each_pair's_order": {"agree": 10, "disagree": 0}}, "LAK against r²SCAN": {"on_each_pair's_order": {"agree": 10, "disagree": 0}, "mean_difference": 6.8, "mean_absolute_difference_as_percent_of_the_mean_size": 5.9}, "TASK against r²SCAN": {"on_each_pair's_order": {"agree": 6, "disagree": 0}, "mean_difference": 4.75, "mean_absolute_difference_as_percent_of_the_mean_size": 5.2}}}, {"quantity": "the Fermi level's depth into the conduction band, in eV", "methods_and_checks": ["Plane-wave PAW calculations in VASP 6.6.1 (our patched build) of ordered supercells with the undoped lattice, on r²SCAN's structures (with rVV10 in a layered host), with no spin–orbit coupling. Our own script unfolds their bands onto the host's. The rise of the absorption edge, or of the Fermi level over the valence edge, missed our check: for 10 donors in oxides and GaN, HSE06's was always above the measured one, by a median of 0.24 eV, or 82%, and the meta-GGAs' by 0.23 to 0.29 eV. It had the right order in 39 of the 41 pairs of one lab's samples that differ by over 0.05 eV. Between two shapes of cell, for 120 donors and acceptors in r²SCAN, the dopant's effect on the Fermi level differed by a median of 0.006 eV (2% of its depth), and for one in ten by over 0.04 eV (9%). Its effect on the mass differed by under 4% of the mass for nine in ten."], "agreement": {"margin": 0.03, "all methods": {"on_each_pair's_order": {"agree": 1, "disagree": 0}}, "TASK against r²SCAN": {"on_each_pair's_order": {"agree": 1, "disagree": 0}, "mean_difference": -0.006, "mean_absolute_difference_as_percent_of_the_mean_size": 1.2}, "LAK against r²SCAN": {"on_each_pair's_order": {"agree": 1, "disagree": 0}, "mean_difference": -0.08, "mean_absolute_difference_as_percent_of_the_mean_size": 15.7}}}, {"quantity": "the electrons' optical mass, in free electron masses", "methods_and_checks": ["Plane-wave PAW calculations in VASP 6.6.1 (our patched build) of ordered supercells with the undoped lattice, on r²SCAN's structures (with rVV10 in a layered host), with no spin–orbit coupling. Our own script unfolds their bands onto the host's. The masses missed our check against measured plasma energies: for 10 pairs of host and dopant, HSE06's median error was 32%, and the meta-GGAs' 19 to 34%. In HSE06, Mo in In₂O₃ got no mass, and counts as a miss. P in Ge was within 1%, Sn in In₂O₃ about 10% too light, C in GaAs 45% too heavy, and Nb in SrTiO₃ 65% too light. Two labs' masses for Al in ZnO themselves differ by a factor of 1.8. Between two shapes of cell, for 120 donors and acceptors in r²SCAN, the dopant's effect on the Fermi level differed by a median of 0.006 eV (2% of its depth), and for one in ten by over 0.04 eV (9%). Its effect on the mass differed by under 4% of the mass for nine in ten."], "agreement": {"margin": 0.02, "all methods": {"on_each_pair's_order": {"agree": 0, "disagree": 0, "too_close_to_tell": 1}}, "TASK against r²SCAN": {"on_each_pair's_order": {"agree": 0, "disagree": 0, "too_close_to_tell": 1}, "mean_difference": 0.0055, "mean_absolute_difference_as_percent_of_the_mean_size": 3.0}, "LAK against r²SCAN": {"on_each_pair's_order": {"agree": 0, "disagree": 0, "too_close_to_tell": 1}, "mean_difference": 0.009, "mean_absolute_difference_as_percent_of_the_mean_size": 4.9}}}, {"quantity": "the electrons' optical mass over that of the undoped host's rigid bands with as many, less one, in %", "methods_and_checks": ["Plane-wave PAW calculations in VASP 6.6.1 (our patched build) of ordered supercells with the undoped lattice, on r²SCAN's structures (with rVV10 in a layered host), with no spin–orbit coupling. Our own script unfolds their bands onto the host's. Between two shapes of cell, for 120 donors and acceptors in r²SCAN, the dopant's effect on the Fermi level differed by a median of 0.006 eV (2% of its depth), and for one in ten by over 0.04 eV (9%). Its effect on the mass differed by under 4% of the mass for nine in ten."], "agreement": {"margin": 8.0, "all methods": {"on_each_pair's_order": {"agree": 1, "disagree": 0}}, "TASK against r²SCAN": {"on_each_pair's_order": {"agree": 1, "disagree": 0}, "mean_difference": -0.5, "mean_absolute_difference_as_percent_of_the_mean_size": null}, "LAK against r²SCAN": {"on_each_pair's_order": {"agree": 1, "disagree": 0}, "mean_difference": 0.5, "mean_absolute_difference_as_percent_of_the_mean_size": null}}}, {"quantity": "the rise of the vertical absorption edge with electrons, at the undoped lattice, in eV", "methods_and_checks": ["Plane-wave PAW calculations in VASP 6.6.1 (our patched build) of ordered supercells with the undoped lattice, on r²SCAN's structures (with rVV10 in a layered host), with no spin–orbit coupling. Our own script unfolds their bands onto the host's. None of these functionals has the carriers' dynamical screening, which narrows a real doped crystal's gap, and only the hybrid has part of their exchange. The rise of the absorption edge, or of the Fermi level over the valence edge, missed our check: for 10 donors in oxides and GaN, HSE06's was always above the measured one, by a median of 0.24 eV, or 82%, and the meta-GGAs' by 0.23 to 0.29 eV. It had the right order in 39 of the 41 pairs of one lab's samples that differ by over 0.05 eV."], "agreement": {"margin": 0.03, "all methods": {"on_each_pair's_order": {"agree": 1, "disagree": 0}}, "TASK against r²SCAN": {"on_each_pair's_order": {"agree": 1, "disagree": 0}, "mean_difference": 0.0075, "mean_absolute_difference_as_percent_of_the_mean_size": 1.5}, "LAK against r²SCAN": {"on_each_pair's_order": {"agree": 1, "disagree": 0}, "mean_difference": -0.087, "mean_absolute_difference_as_percent_of_the_mean_size": 17.6}}}]}